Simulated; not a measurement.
{"formula": "BaPt3Ga4", "space_group": "P4/mmm", "property": "Bader charges", "method": {"name": "r²SCAN, with Bader's analysis of the density", "program": "our DFT code", "known_error": "In our tests on over 100 crystals, our DFT code's and VASP's mean charges of an element differed by 0.01 e in the median, and by about 0.3 e at most, in perchlorates, where our DFT code's match a calculation with all the electrons."}, "notes": ["Sites are numbered by element in the order of the structure's list, and are given only where an element's atoms differ by 0.05 e or more.", "A Bader charge is not an oxidation state: in a salt it's usually smaller, and in an alloy it also counts how the atoms share the space.", "Our own script averages the atoms' charges, and gives any maximum of the density on a bond between two like atoms of a non-metal or metalloid to those atoms.", "Electrons between the atoms, as in an electride, count as an atom's unless the density has a maximum there.", "The values leave out spin–orbit coupling."], "values": {"mean_charges_e": {"Ba": 1.31, "Pt": -1.26, "Ga": 0.61}, "charges_of_unlike_sites_e": {"Pt1": -1.37, "Pt2": -1.2}, "mean_basin_volumes_Å3": {"Ba": 24.3, "Pt": 25.5, "Ga": 14.5}}, "structure": {"cell": {"a": 4.369, "c": 8.332}, "sites": [["Ba", "1a", 0, 0, 0], ["Pt", "1b", 0, 0, 0.5], ["Pt", "2h", 0.5, 0.5, 0.1769], ["Ga", "4i", 0, 0.5, 0.3326]], "relaxed_in": "r²SCAN", "starting_structure": "a calculated one from the Alexandria database"}, "ground_state": {"method": "r²SCAN", "program": "our DFT code", "energy_above_hull_meV_per_atom": 47, "magnetic_order": "none"}, "run_times": {"this_property": ["Our DFT code, r²SCAN single point with Bader charges (8 atoms, 512 k-points): 20 s on 4 vCPUs (AMD EPYC)."]}}